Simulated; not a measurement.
{"property": "binding energies and charge levels of a defect pair", "host": "wurtzite AlN", "formula": "AlN", "space_group": "P6_3mc", "defect": "Li on a site of Al next to Li on a site of Al", "symbol": "Li_Al–Li_Al", "method": "The defects' values and the gaps are calculated by DFT, and not measured. The main ones are the hybrid HSE06's, with PBE0's and r²SCAN's beside them where those were obtained. The program is the DFT code (and for some runs version 0.2.0), a plane-wave PAW code, at 420 eV, with one mean-value k-point in each supercell. In every functional the cell is held at r²SCAN's lattice, and the host's sites and the distances between them are r²SCAN's. At each charge r²SCAN relaxed many starts in the small cell (sites, bonds made or broken, spins and random moves), and the best of those in the main cell. HSE06 then relaxed the best few at the charges that might be stable, with further starts where a carrier might settle on one atom. PBE0, whose gap is wider, relaxed HSE06's lowest states again. Charged cells have Kumagai and Oba's correction (Phys. Rev. B 89, 195205), by our own code, with the static permittivity. Band edges are the perfect crystal's in the same functional, a hybrid's from a coarse mesh plus r²SCAN's change to a fine one, and they aren't shifted to the measured gap. As a check of the size, r²SCAN's lowest structures were relaxed again in the large cell. There is no spin–orbit coupling, dispersion term or vibrational energy. Each run's spin is collinear and fixed. Open shells with no net spin were tried only on dangling bonds in a covalent crystal, or where some moments had turned over by themselves. Holes on separate anions were mostly tried only with parallel spins, so their net spin is undecided.", "known_error": "Against 60 measured levels of pairs, most of them in Si and none a deep one in an oxide, this method's HSE06 missed by 0.09 eV on average and by at most 0.42, so close levels or spins may be in the wrong order, and 14 of the 60 came out metastable or at or beyond a band's edge. Against 18 measured binding energies HSE06 missed by 0.21 eV on average and by at most 0.74, nearly always binding too strongly. Other functionals' values weren't checked against measurements. Levels in wide-gap oxides and nitrides are probably less sure, since they move with the share of exact exchange. The large cell moved about 95% of r²SCAN's levels and bindings by 0.09 eV or less, though it tends to move a layered host's further. Searching 61 defects again, with three times the random moves, found a lower state in HSE06 for 5 of them, by 0.2 to 0.5 eV, and at 7 of 183 stable charges.", "definitions": "The two parts are nearest neighbours of their kinds of site, and an interstitial lies beside its partner or on an atom beside it. A binding energy is the separate parts' energy less the pair's, so it's positive where they attract. At a fixed charge the parts share it in the cheapest way that their counted states allow, which may leave a hole (h⁺) or an electron (e⁻) to the crystal. At a given Fermi level each has its own stable charge, and electrons come and go at that level. A neutral defect is the lowest of its neutral state and its charged ones with their carriers given to the crystal, at the band's edge or self-trapped. Each charge has the lowest sites, shape and spin that were found for it, so a level may join states on unlike sites. Levels are thermodynamic. Stable charges, structures and unlabelled values are HSE06's. A level at or just beyond an edge is of a localised state, and may lie inside the real gap, above all where HSE06's is too narrow. Another functional's values are for the same charges, from its own valence band, and may lie outside its own gap. They're left out where no such state was obtained in it, or its lowest isn't counted. A state isn't counted if a carrier has over 30% of its weight spread on the far half of the atoms, so shallow, hydrogen-like levels are missing, and such a donor or acceptor shows as charged across the gap. Nor is one in which the host breaks down at an extreme charge, by joining its anions with more holes than the parts bring or by further atoms leaving their sites, though most that have a milder charge's shape do count, as do most pairs with v_O at +2. Such states weren't searched in full. A state's energy is its cell's less the perfect cell's, with its electrons exchanged at the valence band's top and no reservoir for its atoms. Its nearest atoms are in Å from its middle. An atom's moment is the spin in its share of the cell, which can be a neighbour's dangling bond's. A small v is a vacancy.", "notes_with_values_in_HSE06_unless_they_name_another_method": ["Some of these results are doubtful; see the notes after them."], "band_gap_eV": {"HSE06": 5.6, "PBE0": 6.32, "r2SCAN": 4.88}, "binding_energies": {"at_fixed_charge": [{"reaction": "Li_Al(0) + Li_Al(0) → Li_Al–Li_Al(0)", "binding_eV": {"HSE06": 1.01, "PBE0": 1.02, "r2SCAN": 0.27, "r2SCAN_in_the_large_cell": 0.18}}, {"reaction": "Li_Al(-1) + Li_Al(0) → Li_Al–Li_Al(-1)", "binding_eV": {"HSE06": 0.46, "PBE0": 0.46, "r2SCAN": 0.3, "r2SCAN_in_the_large_cell": 0.28}}, {"reaction": "Li_Al(-1) + Li_Al(-1) → Li_Al–Li_Al(-2)", "binding_eV": {"HSE06": -0.17, "PBE0": -0.16, "r2SCAN": -0.26, "r2SCAN_in_the_large_cell": -0.26}}, {"reaction": "Li_Al(-2) + Li_Al(-1) → Li_Al–Li_Al(-3)", "binding_eV": {"HSE06": -0.55, "PBE0": -0.55, "r2SCAN": -0.62, "r2SCAN_in_the_large_cell": -0.59}}, {"reaction": "Li_Al(-2) + Li_Al(-2) → Li_Al–Li_Al(-4)", "binding_eV": {"HSE06": -2.31, "PBE0": -2.31, "r2SCAN": -2.32, "r2SCAN_in_the_large_cell": -2.17}}], "by_fermi_level_in_HSE06": [{"fermi_level": "the valence band's top", "reaction": "Li_Al(+1) + Li_Al(+1) + 2 e⁻ → Li_Al–Li_Al(0)", "doubt": "Undecided, since in HSE06 it would move by +1.5 eV with the rearranged states that aren't counted.", "binding_eV": {"HSE06": 0.06}}, {"fermi_level": "mid-gap", "reaction": "Li_Al(-2) + Li_Al(-2) → Li_Al–Li_Al(-3) + e⁻", "binding_eV": {"HSE06": -1.54}}, {"fermi_level": "the conduction band's bottom", "reaction": "Li_Al(-2) + Li_Al(-2) → Li_Al–Li_Al(-4)", "binding_eV": {"HSE06": -2.31}}], "between_neutral_defects_in_HSE06": {"binding_eV": {"HSE06": 1.01}, "with_their_carriers_in_the_crystal": []}, "further_apart_in_r2SCAN": {"charge": -4, "about": "Some pairings beyond nearest neighbours, on the nearest pair's kinds of site, each relaxed once at its spin, with no search. A negative energy means that it's bound more strongly.", "pairings": [{"sites_apart_Å": 4.37, "energy_above_the_nearest_pair_eV": {"r2SCAN": -0.89}}, {"sites_apart_Å": 4.37, "energy_above_the_nearest_pair_eV": {"r2SCAN": -0.85}}, {"sites_apart_Å": 4.37, "energy_above_the_nearest_pair_eV": {"r2SCAN": -0.8}}]}}, "stable_charges_in_HSE06": [0, -1, -2, -3, -4], "charge_transition_levels": [{"transition": "(0/-1)", "above_valence_band_eV": {"HSE06": 1.66, "PBE0": 2.03, "r2SCAN": 0.6, "r2SCAN_in_the_large_cell": 0.53}, "below_conduction_band_in_HSE06_eV": 3.94}, {"transition": "(-1/-2)", "above_valence_band_eV": {"HSE06": 1.72, "PBE0": 2.09, "r2SCAN": 1.18, "r2SCAN_in_the_large_cell": 1.17}, "below_conduction_band_in_HSE06_eV": 3.88}, {"transition": "(-2/-3)", "above_valence_band_eV": {"HSE06": 2.2, "PBE0": 2.57, "r2SCAN": 1.71, "r2SCAN_in_the_large_cell": 1.69}, "below_conduction_band_in_HSE06_eV": 3.4}, {"transition": "(-3/-4)", "above_valence_band_eV": {"HSE06": 3.57, "PBE0": 3.95, "r2SCAN": 3.05, "r2SCAN_in_the_large_cell": 2.94}, "below_conduction_band_in_HSE06_eV": 2.03}], "parts_alone": {"Li_Al": {"stable_charges_in_HSE06": [1, 0, -1, -2], "charge_transition_levels": [{"transition": "(+1/0)", "above_valence_band_eV": {"HSE06": 0.48, "PBE0": 0.85, "r2SCAN": 0.08, "r2SCAN_in_the_large_cell": 0.07}, "below_conduction_band_in_HSE06_eV": 5.12}, {"transition": "(0/-1)", "above_valence_band_eV": {"HSE06": 1.1, "PBE0": 1.47, "r2SCAN": 0.63, "r2SCAN_in_the_large_cell": 0.63}, "below_conduction_band_in_HSE06_eV": 4.5}, {"transition": "(-1/-2)", "above_valence_band_eV": {"HSE06": 1.81, "PBE0": 2.18, "r2SCAN": 1.35, "r2SCAN_in_the_large_cell": 1.36}, "below_conduction_band_in_HSE06_eV": 3.79}]}}, "states": [{"method": "HSE06", "charge": 3, "stable_for_fermi_levels_eV": null, "net_spin_μB": 3, "structure": "One Li lies on a 4-fold site of Al, with 4 N at 1.95 to 2.16 Å. One Li lies on a 4-fold site of Al, with 4 N at 1.96 to 2.16 Å. Those two atoms are 3.05 Å apart. Its largest moments, in μB, are 0.86 on N, -0.74 on N, 0.73 on N, 0.73 on N, -0.73 on N and 0.71 on N. With opposed moments it may be a broken-symmetry stand-in, in which case the true spin state and the gaps to other spins may differ.", "energy_eV": {"HSE06": 679.053}, "of_which_Kumagai_Oba_correction_eV": 1.332}, {"method": "HSE06", "charge": 2, "stable_for_fermi_levels_eV": null, "net_spin_μB": 4, "structure": "One Li lies 0.90 Å from a 4-fold site of Al, with 4 N at 1.92 to 2.14 Å, 1 Li at 2.40 Å and 2 Al at 2.56 Å. One Li lies on a 4-fold site of Al, with 4 N at 1.92 to 2.12 Å and 1 Li at 2.40 Å. Those two atoms are 2.40 Å apart. Its largest moments, in μB, are 0.83 on N, 0.77 on N, 0.77 on N, 0.77 on N, 0.76 on N and -0.76 on N. With opposed moments it may be a broken-symmetry stand-in, in which case the true spin state and the gaps to other spins may differ.", "energy_eV": {"HSE06": 678.347}, "of_which_Kumagai_Oba_correction_eV": 0.475}, {"method": "HSE06", "charge": 1, "stable_for_fermi_levels_eV": null, "net_spin_μB": 1, "structure": "One Li lies on a 4-fold site of Al, with 4 N at 1.87 to 2.20 Å. One Li lies on a 4-fold site of Al, with 4 N at 1.99 to 2.12 Å. Those two atoms are 2.80 Å apart. Its largest moments, in μB, are -0.76 on N, -0.76 on N, 0.74 on N, 0.73 on N, 0.73 on N and 0.19 on N. With opposed moments it may be a broken-symmetry stand-in, in which case the true spin state and the gaps to other spins may differ.", "energy_eV": {"HSE06": 678.47}, "of_which_Kumagai_Oba_correction_eV": 0.061}, {"method": "HSE06", "charge": 0, "stable_for_fermi_levels_eV": [0.0, 1.66], "net_spin_μB": 0, "structure": "One N lies between the sites, with 1 N at 1.26 Å, 2 Al at 2.03 to 2.04 Å and 1 Li at 2.21 Å. One N lies between the sites, with 1 N at 1.26 Å, 2 Al at 2.03 Å and 1 Li at 2.06 Å. One Li lies 0.51 Å from a 4-fold site of Al, with 4 N at 1.84 to 2.21 Å. One Li lies on a 4-fold site of Al, with 3 N at 1.92 to 1.94 Å. A 4-fold site of N is empty, 1.05 Å from the N, 2.25 Å from the N and 2.37 Å from the Li. A 4-fold site of N is empty, 2.25 Å from the N, 1.07 Å from the N and 1.97 Å from the Li. The two empty sites are 3.11 Å apart.", "energy_eV": {"HSE06": 678.307}, "of_which_Kumagai_Oba_correction_eV": 0, "nearest_atoms": ["N -1.18 -0.75 -0.47", "N -0.56 0.35 -0.48", "Li 0.71 -0.78 0.68", "Li 2.05 1.97 0.56", "N 1.95 -1.82 -0.21", "N 0.26 -0.85 2.49", "N 1.80 3.73 -0.17", "N 3.43 0.86 -0.17", "N 1.79 1.83 2.49", "Al -2.96 -0.66 0.49", "Al 0.27 0.87 -2.26", "Al -1.48 1.88 0.50", "Al -1.21 -1.68 -2.28", "Al -1.26 -3.90 0.56", "N -3.02 1.07 -0.15"], "next_state_found": {"method": "HSE06", "higher_by_eV": {"HSE06": 0.34}, "net_spin_μB": 2, "structure": "One N lies between the sites, with 1 N at 1.27 Å, 1 Li at 1.94 Å and 2 Al at 2.09 to 2.16 Å. One Li lies 0.46 Å from a 4-fold site of Al, with 4 N at 1.85 to 2.05 Å. One Li lies on a 4-fold site of Al, with 3 N at 1.92 to 1.95 Å. A 4-fold site of N is empty, 1.06 Å from the N, 2.09 Å from the Li and 2.15 Å from the Li. Of the host's other atoms, these have drawn apart: Al–N from 1.89 to 3.13 Å. Its largest moments, in μB, are 0.83 on N and 0.73 on N."}}, {"method": "HSE06", "charge": -1, "stable_for_fermi_levels_eV": [1.66, 1.72], "net_spin_μB": 1, "structure": "One Li lies 0.38 Å from a 4-fold site of Al, with 4 N at 1.88 to 2.04 Å. One Li lies on a 4-fold site of Al, with 3 N at 1.93 to 1.96 Å. Those two atoms are 3.18 Å apart. Of the host's other atoms, these have drawn together: N–N from 3.11 to 1.39 Å. Of the host's other atoms, these have drawn apart: Al–N from 1.89 to 3.08 Å. Its largest moments, in μB, are 0.43 on N and 0.38 on N.", "energy_eV": {"HSE06": 679.964}, "of_which_Kumagai_Oba_correction_eV": 0.356, "nearest_atoms": ["Li -0.72 -1.42 0.05", "Li 0.72 1.42 -0.05", "N 0.67 -2.34 -0.81", "N -1.01 -1.36 1.92", "N 2.16 0.36 -0.77", "N 0.52 3.21 -0.77", "N -1.78 -0.17 -1.01", "N 0.51 1.33 1.90", "N -2.46 -1.38 -1.00"], "next_state_found": {"method": "HSE06", "higher_by_eV": {"HSE06": 0.06}, "net_spin_μB": 1, "structure": "One Li lies 0.30 Å from a 4-fold site of Al, with 4 N at 1.93 to 2.43 Å. One Li lies on a 4-fold site of Al, with 4 N at 1.94 to 2.22 Å. Those two atoms are 2.95 Å apart. Its largest moments, in μB, are 0.79 on N, 0.77 on N and -0.74 on N. With opposed moments it may be a broken-symmetry stand-in, in which case the true spin state and the gaps to other spins may differ."}}, {"method": "HSE06", "charge": -2, "stable_for_fermi_levels_eV": [1.72, 2.2], "net_spin_μB": 2, "structure": "One Li lies on a 4-fold site of Al, with 4 N at 1.98 to 2.07 Å. One Li lies on a 4-fold site of Al, with 4 N at 1.95 to 2.23 Å. Those two atoms are 3.14 Å apart. Its largest moments, in μB, are 0.79 on N and 0.77 on N.", "energy_eV": {"HSE06": 681.687}, "of_which_Kumagai_Oba_correction_eV": 1.049, "nearest_atoms": ["Li 0.84 0.49 1.23", "Li -0.84 -0.49 -1.23", "N -0.77 -2.35 -1.82", "N -2.42 0.51 -1.82", "N 2.44 -0.53 0.66", "N 0.77 2.39 0.66", "N -0.89 -0.51 0.80", "N 0.75 0.44 3.30", "N 1.00 0.58 -1.89"], "next_state_found": {"method": "HSE06", "higher_by_eV": {"HSE06": 0.07}, "net_spin_μB": 2, "structure": "One Li lies on a 4-fold site of Al, with 4 N at 1.92 to 2.27 Å. One Li lies on a 4-fold site of Al, with 4 N at 1.96 to 2.17 Å. Those two atoms are 3.08 Å apart. Its largest moments, in μB, are 0.79 on N and 0.77 on N."}}, {"method": "HSE06", "charge": -3, "stable_for_fermi_levels_eV": [2.2, 3.57], "net_spin_μB": 1, "structure": "One Li lies on a 4-fold site of Al, with 4 N at 1.99 to 2.11 Å. One Li lies on a 4-fold site of Al, with 4 N at 1.96 to 2.13 Å. Those two atoms are 3.05 Å apart. Its largest moments, in μB, are 0.78 on N.", "energy_eV": {"HSE06": 683.883}, "of_which_Kumagai_Oba_correction_eV": 2.186, "nearest_atoms": ["Li 0.77 0.45 1.24", "Li -0.77 -0.45 -1.24", "N 0.85 0.50 -1.81", "N 2.40 -0.56 0.69", "N 0.72 2.36 0.69", "N -0.94 -0.55 0.88", "N -2.48 0.48 -1.78", "N -0.83 -2.40 -1.78", "N 0.70 0.41 3.35"]}, {"method": "HSE06", "charge": -4, "stable_for_fermi_levels_eV": [3.57, 5.6], "net_spin_μB": 0, "structure": "One Li lies on a 4-fold site of Al, with 4 N at 1.91 to 2.12 Å. One Li lies on a 4-fold site of Al, with 4 N at 2.03 to 2.09 Å. Those two atoms are 2.93 Å apart.", "energy_eV": {"HSE06": 687.45}, "of_which_Kumagai_Oba_correction_eV": 3.703, "nearest_atoms": ["Li 0.77 0.44 1.17", "Li -0.77 -0.44 -1.17", "N -0.87 -0.51 0.85", "N 2.44 -0.53 0.56", "N 0.77 2.39 0.56", "N 0.88 0.51 -1.93", "N -2.45 0.50 -1.93", "N -0.79 -2.39 -1.93", "N 0.79 0.46 3.29"]}], "search": {"charges_tried": [-6, -5, -4, -3, -2, -1, 0, 1, 2, 3, 4], "r2SCAN_relaxations_in_the_small_cell": 567, "r2SCAN_relaxations_in_the_main_cell": 79, "HSE06_relaxations": 73}, "host_crystal": {"lattice": "relaxed in r²SCAN", "primitive_cell_Å": ["3.1066 0.0000 0.0000", "-1.5533 2.6904 0.0000", "0.0000 0.0000 4.9785"], "atoms_Å": ["Al 0.0000 1.7936 0.0010", "Al 1.5533 0.8968 2.4902", "N 0.0000 1.7936 1.9008", "N 1.5533 0.8968 4.3900"], "static_permittivity_in_r2SCAN_xx_yy_zz": [7.7, 7.7, 9.1], "supercells": {"small": {"atoms": 72, "nearest_image_Å": 9.6}, "main": {"atoms": 160, "nearest_image_Å": 12.4, "matrix": [[-4, 0, 0], [1, -2, 2], [2, 5, 0]], "k_point": [0.188, 0.145, 0.25]}, "large": {"atoms": 320, "nearest_image_Å": 15.9}}}, "notes_on_the_results": {"notes_with_values_in_HSE06_unless_they_name_another_method": ["Li_Al–Li_Al(0) has more of the host's atoms off their sites than at -4, so its further carriers may be held by the rearranged host as much as by the defect.", "Li_Al–Li_Al(-1) has another spin within 0.1 eV, so its spin is undecided.", "Li_Al–Li_Al(-4) has a charge correction of 3.7 eV, so its energy is less sure.", "In r²SCAN, at some Fermi levels, the atoms of Li_Al–Li_Al are lower as another defect of charge +2, which isn't counted. There: One N lies 0.46 Å from a 4-fold site of Al, with 1 N at 1.22 Å and 1 Li at 1.89 Å. One Li lies 0.45 Å from a 4-fold site of Al, with 3 N at 1.85 to 1.94 Å and 1 Li at 2.32 Å. One Li lies between the sites, with 4 N at 1.89 to 2.34 Å, 1 Li at 2.32 Å and 2 Al at 2.35 to 2.53 Å. A 4-fold site of N is empty, 1.99 Å from the N, 2.33 Å from the Li and 1.79 Å from the Li. Of the host's other atoms, these have drawn together: Al–N from 3.08 to 2.27 Å.", "Li_Al–Li_Al(+1) has a state in which atoms of the host have joined or left their sites to take the further holes, which isn't counted. It would lie under the less positive charges for a Fermi level below 1.53 eV.", "Li_Al–Li_Al(+2) has a state in which atoms of the host have joined or left their sites to take the further holes, which isn't counted. It would lie under the less positive charges for a Fermi level below 1.22 eV.", "Li_Al–Li_Al(+3) has a state in which atoms of the host have joined or left their sites to take the further holes, which isn't counted. It would lie under the less positive charges for a Fermi level below 0.65 eV.", "Li_Al–Li_Al(+4) has a state in which atoms of the host have joined or left their sites to take the further holes, which isn't counted. It would lie under the less positive charges for a Fermi level below 0.24 eV.", "Li_Al(+1) has another spin within 0.1 eV, so its spin is undecided.", "Li_Al(+3) has a state in which atoms of the host have joined or left their sites to take the further holes, which isn't counted. It would lie under the less positive charges for a Fermi level below 0.23 eV.", "Li_Al(+4) has a state in which atoms of the host have joined or left their sites to take the further holes, which isn't counted. It would lie under the less positive charges for a Fermi level below 0.09 eV."]}, "run_times": ["search of many r²SCAN relaxations, four at a time, in the small cell, 13 runs (72 atoms): 211 to 1,122 s each on 16 vCPUs (AMD EPYC).", "r²SCAN relaxation, in the main cell, 83 runs: 26 to 373 s each on 8 vCPUs (AMD EPYC, Intel Xeon).", "HSE06 band edges, in the primitive cell (4 atoms): 8 s on 32 vCPUs (AMD EPYC).", "r²SCAN band edges, in the primitive cell, 2 runs (4 atoms): 6 to 10 s each on 32 vCPUs (AMD EPYC).", "HSE06 relaxation, in the main cell, 74 runs: 5 to 156 s each on one H100.", "r²SCAN relaxation, in the large cell: 29 s on 32 vCPUs (AMD EPYC).", "r²SCAN relaxation, in the large cell, 6 runs: 5 to 8 s each on one H100.", "PBE0 relaxation, in the main cell, 7 runs: 4 to 7 s each on one H100.", "PBE0 band edges, in the primitive cell (4 atoms): 9 s on 32 vCPUs (AMD EPYC)."]}